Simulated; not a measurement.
{"formula": "Y3Cu2Au", "space_group": "P4/mmm", "property": "electric field gradients and quadrupole couplings", "method": {"name": "r²SCAN", "program": "dft", "known_error": "These runs use's own PAW data, which differ from the ground state's."}, "notes": ["The gradients are for atoms at rest. Vzz is the tensor's principal value of largest size. A coupling is the size of eQVzz/h, for the isotope's tabulated quadrupole moment Q (Stone, IAEA, INDC(NDS)-0833, 2021). A site's number counts its element's sites in the structure's order.", "Spin–orbit coupling is left out, which can move the gradients at and beside Au. In our tests it moved some heavy elements' by next to nothing, and Bi's in Bi₂Se₃ by over half."], "caution": "Some of these results are doubtful; see the notes after them.", "values": {"sites": {"Y1": {"Vzz_1e21_V_per_m2": 0.76, "asymmetry": 0.0}, "Y2": {"Vzz_1e21_V_per_m2": 0.03}, "Cu": {"Vzz_1e21_V_per_m2": 0.51, "asymmetry": 0.0, "isotope": "63Cu", "quadrupole_coupling_size_MHz": 2.7, "highest_NQR_line_MHz": 1.35}, "Au": {"Vzz_1e21_V_per_m2": -7.08, "asymmetry": 0.0, "Vzz_axis": "along c", "isotope": "197Au", "quadrupole_coupling_size_MHz": 93.7, "highest_NQR_line_MHz": 46.8}}}, "structure": {"cell": {"a": 3.509, "c": 10.509}, "sites": [["Y", "1a", 0, 0, 0], ["Y", "2g", 0, 0, 0.3269], ["Cu", "2h", 0.5, 0.5, 0.1618], ["Au", "1d", 0.5, 0.5, 0.5]], "relaxed_in": "r²SCAN", "starting_structure": "a calculated one from the Alexandria database"}, "ground_state": {"method": "r²SCAN", "program": "dft", "energy_above_hull_meV_per_atom": 29, "magnetic_order": "none"}, "notes_on_the_results": {"notes": ["By Löwdin's projections in the DFT code, Au's d orbitals hold 9.59 electrons, and dxy + dx²−y² − (dxz + dyz)/2 − dz² is +0.01, with z along the axis of Vzz. These counts move charge from anions to cations, so they compare only between sites with like neighbours, and to about 0.03 electron. A positive imbalance makes Vzz more positive, but uneven p orbitals, which aren't counted, often outweigh it.", "The gradient at Au is less sure than the known error says. Those of linear gold(I) were 11 to 38% too small, and those of square-planar gold(III) up to 1.9 mm/s off, most of all where the measured one is near zero.", "At Y1, Y2 and Cu, a coarser mesh of k-points may change the gradient by up to a quarter, or by 0.04 × 10²¹ V/m² where it is small.", "At Y2 the asymmetry comes out as 0.00. Only Vzz is given as a value, and it shows only that the gradient is near zero, since in a metal so small a one may be mostly the k-mesh's noise."]}, "run_times": {"this_property": ["r²SCAN single point with electric field gradients (6 atoms, 3,240 k-points): 67 s on 4 vCPUs (Intel Xeon).", "r²SCAN single point with electric field gradients on a coarser k-mesh as a check (6 atoms, 1,352 k-points): 20 s on 4 vCPUs (Intel Xeon).", "r²SCAN single point (6 atoms, 726 k-points): 19 s on 4 vCPUs (AMD EPYC).", "Together these used 7.1 vCPU-minutes."]}}